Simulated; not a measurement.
{"formula": "SbAsO3", "space_group": "P2_1/c", "property": "point defect", "of": {"defect": "Te on Sb's site"}, "method": {"name": "HSE06 supercell at one k-point, with the atoms held where r²SCAN+rVV10 left them after a search in PBEsol, and corrected for its size", "program": "VASP 6.6.1, with our DFT code for the band gap and the permittivities, and pydefect 0.10.1 for the correction", "known_error": "Twenty donors' levels were 0.13 eV from measured ones on average, but the eight deeper than 0.1 eV were 0.3 off and the worst 1.2."}, "notes": ["Charges from +1 to −3 were calculated, in a supercell of 80 atoms whose images lie 10.2 Å apart. There, at one mean-value k-point, away from Γ, VASP relaxed 17 defect structures with PBEsol, and then, with r²SCAN+rVV10, the best at each charge that the defect held. A relaxation stops, often at its first step in the second functional, once it is predicted to gain under 4 meV more in the first or 8 meV in the second, and that gain is counted. One that runs out of steps may have up to 50 meV left. The size correction (after Kumagai and Oba) uses a static permittivity of 7.3 to 11.3 by axis.", "Only the nearest neighbours are listed, so longer bonds may be left out.", "The remaining notes are on the crystal's structure and ground state.", "The gap in r²SCAN+rVV10 is typically 20 to 30% too narrow, by our tests."], "caution": "Some of these results are doubtful; see the notes after them.", "structure": {"cell": {"a": 4.553, "b": 13, "c": 6.735, "beta": 127.26}, "sites": [["Sb", "4e", 0.1846, 0.1444, 0.1772], ["As", "4e", 0.2801, 0.094, 0.7442], ["O", "4e", 0.0162, 0.5935, 0.6658], ["O", "4e", 0.1369, 0.2102, 0.5687], ["O", "4e", 0.3452, 0.6396, 0.4526]], "relaxed_in": "r²SCAN+rVV10", "starting_structure": "a measured one from the Crystallography Open Database"}, "values": {"host_band_gap_eV": 4.5, "stable_charges": [1, -1, -3], "transition_levels": [{"charges": "+1/-1", "above_valence_band_eV": 2.99, "below_conduction_band_eV": 1.5}, {"charges": "-1/-3", "above_valence_band_eV": 3.59, "below_conduction_band_eV": 0.91}]}, "ground_state": {"method": "r²SCAN+rVV10", "program": "our DFT code", "energy_above_hull_meV_per_atom": 0, "magnetic_order": "none"}, "notes_on_the_results": {"notes": ["VASP then ran HSE06 on five of the defect's structures and on the perfect cell, with the atoms held. Those are the states that were stable in r²SCAN or might become so, and the hybrid hasn't tested any other charge. The valence-band top is the perfect cell's highest level, moved by r²SCAN's step from its k-point to the true top, and the gap of 4.5 eV is HSE06's by our DFT code. These values leave out spin–orbit coupling, which narrows the ground state's gap by 0.03 eV.", "As the Fermi level rises through the gap, the defect's charge goes from +1 to −1, then −3. (+1/−1) lies 2.99 eV above the valence-band top and 1.50 eV below the conduction-band bottom. It takes more than one electron at once (negative U), and there the charge 0 lies 0.26 eV higher. (−1/−3) lies 3.59 eV above the valence-band top and 0.91 eV below the conduction-band bottom. It takes more than one electron at once (negative U), and there the charge −2 lies 0.40 eV higher.", "Counting from the valence-band top, the study from r²SCAN+rVV10's energies, in the same gap, has (+1/−1) at 2.91 eV; (−1/−3) at 3.44 eV.", "At a charge of +1, it has 3 O at 1.91 Å, where Sb had 3 O at 2.00 Å. At a charge of −1, it has 3 O at 2.02 to 2.46 Å, where Sb had 3 O at 2.00 Å (of which 1 O is now 3.07 Å away), and lies 0.3 Å off the site, and one O atom has moved 0.9 Å away from the defect's site. At a charge of −3, it has 1 O at 2.07 Å, where Sb had 3 O at 2.00 Å (of which 2 O are now 3.06 to 3.45 Å away), and lies 0.7 Å off the site, and one O atom has moved 2.2 Å away from the defect's site.", "At a charge of +1, HSE06 leaves a force of 0.9 eV/Å, net of any in the perfect cell, on an atom, so that state might gain up to some tenths of an eV by relaxing.", "HSE06 often makes so wide a gap too narrow, by a few tenths of an eV or, in the widest, by over 2 eV, so levels may lie further from one edge or both than is given, and one just inside the true gap may be missed."]}, "run_times": {"this_property": ["Our DFT code, r²SCAN single point (20 atoms, 30 k-points): 13 s on 4 vCPUs (AMD EPYC).", "Our DFT code, r²SCAN single point (20 atoms, 112 k-points): 9 s on 16 vCPUs (AMD EPYC).", "Our DFT code, r²SCAN single point with band energies, 2 runs (20 atoms, 30 k-points): 9 s (bands at 48 k-points) and 10 s (bands at 83 k-points) on 16 vCPUs (AMD EPYC).", "Our DFT code, r²SCAN single point with band energies, 2 runs (20 atoms): 17 s (30 k-points, bands at 20 k-points) and 18 s (72 k-points, bands at 4 k-points) on 4 vCPUs (AMD EPYC).", "Our DFT code, HSE06 single point with band energies (20 atoms, 16 k-points, bands at 3 k-points): 73 s on 16 vCPUs (AMD EPYC).", "Our DFT code, r²SCAN DFPT Γ-point phonons, permittivity and Born charges with their ground state (20 atoms, 30 k-points, further k-points of its own for the field's response): 62 s on 16 vCPUs (AMD EPYC).", "pydefect, finite-size charge corrections, 22 runs: 2 to 3 s each on 4 vCPUs (AMD EPYC), summing to 46 s.", "Its runs, timed or not, include those on the perfect crystal, and the semilocal search for the defect's structures."]}}